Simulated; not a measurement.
{"material": "HfRh on c-BN(001)", "family": "contacts to nitride semiconductors", "design": {"semiconductor": "c-BN", "face": "(001)", "contact": "HfRh"}, "name": "HfRh on c-BN(001)", "semiconductor": "c-BN", "semiconductor_face": "(001)", "contact": "HfRh", "contact_structure": "relaxed from COD 1522742", "contact_space_group": "Pm-3m", "spin": "none, so any magnetic order is left out", "terminating_element": null, "segregated_element": null, "method": "Periodic cells of alternating semiconductor and contact, each with two interfaces and its own orientation of the contact, which takes the strain. The learned potential PET-MAD chose each cell's endings and arrangement. Our DFT code then relaxed all but the semiconductor's middle in r²SCAN (PAW, 480 eV). A barrier joins r²SCAN's Fermi level to the bulk's HSE06 band edges through the electrostatic potential in that middle, with spin–orbit coupling in the valence edge. It and the interface energy are means of the cell's two interfaces. The interface energy is against the bulk semiconductor and the strained contact, whose strain energy is the learned potential's, at the chemical potentials given, which are in the middle of any range that is left free, and against the pure element for any added atoms. That with no reservoir has each cell at the potentials that favour it least, of those that the two crystals allow. A relaxation has settled once its forces are under 0.12 eV/Å and the next step promises under 0.03 eV, or once they are under 0.35 eV/Å and two steps have gained under 0.03 eV.", "check_against_measurements": {"summary": "This method failed its comparison with measurements on such contacts. Against published electron barriers of 13 contacts on GaN and AlN, it was 1.16 eV off (root mean square), though studies of n-type and p-type layers differ by more than that among themselves. Within one study, the difference between two contacts was 1.00 eV off, which is worse than the 0.42 eV of predicting none. AlGaN₂, BN, most compounds and interface energies are unchecked. That comparison came before the search was made to favour stoichiometric faces, and a rerun of most of its cases was still worse than predicting none. The calculated gaps of GaN and AlN are 3.15 and 5.61 eV, against a measured 3.43 (Liu et al., MRS Proceedings) and 6.02 (Physical Review B 82, 075208, 2010). So these values are this method's, and aren't known to be a real contact's.", "properties": {}}, "notes": ["with one cell, the barrier is that of the arrangement found, and another search could give a different one", "every interface is clean and at 0 K; the search lets the outer 3 to 4 Å of each crystal mix, which for a reactive metal can take up most or all of the contact, as that may be only 11 Å thick", "the search is short and can miss the lowest arrangement, and the barriers have no image lowering or band bending", "the k-mesh is shifted to leave out the zone's centre, so states at a band's very edge aren't sampled; a negative barrier means that the Fermi level lies in the band, and its size is rough", "VASP supplied the band edges' small steps from the k-mesh to the true extrema, and the spin–orbit shift", "in choosing the cells, any more or less N than a stoichiometric face has was priced at whichever end of the semiconductor's range of chemical potentials favours it least"], "electron_barrier_eV": 3.03, "hole_barrier_eV": 2.75, "hse06_band_gap_eV": 5.78, "interface_energy_J_per_m2": 2.73, "interface_energy_with_no_reservoir_J_per_m2": 3.4, "values_are": "means over the cells", "cells_without_a_result": 0, "barrier_standard_error_eV": 0.27, "barrier_standard_error_is": "from the 0.27 eV by which such a contact's cells usually scatter", "chemical_potentials_against_the_elements_eV": {"B": -1.32, "N": -1.32, "Hf": -0.87, "Rh": -0.87}, "cells": [{"contact_face": "(100)", "contact_strains_percent": [-0.7, -0.7], "area_angstrom2": 52.2, "formula": "B74Hf25N74Rh20", "electron_barrier_eV": 3.03, "hole_barrier_eV": 2.75, "interface_energy_J_per_m2": 2.73, "rough_electron_barriers_at_the_semiconductors_upper_and_lower_faces_from_the_field_in_its_middle_eV": [2.95, 3.11], "k_mesh": [4, 4, 1], "largest_force_eV_per_angstrom": 0.319, "relaxation_settled": true, "thickest_mixed_layer_angstrom": 0.0, "contact_atoms": 45, "contact_atoms_over_3.6_angstrom_from_the_semiconductors": 27, "structure_from_the_learned_potential": {"lattice_angstrom": [[5.11, 5.11, 0.0], [-5.11, 5.11, 0.0], [-0.498, 2.52, 32.584]], "species": ["Rh", "Rh", "Rh", "Rh", "Rh", "Hf", "Hf", "Hf", "Hf", "Hf", "B", "N", "N", "N", "N", "N", "B", "B", "B", "B", "B", "B", "B", "B", "N", "N", "N", "N", "N", "N", "N", "N", "B", "B", "B", "B", "B", "B", "B", "B", "N", "N", "N", "N", "N", "N", "N", "N", "B", "B", "B", "B", "B", "B", "B", "B", "N", "N", "N", "N", "N", "N", "N", "N", "B", "B", "B", "B", "B", "B", "B", "B", "N", "N", "N", "N", "N", "N", "N", "N", "B", "B", "B", "B", "B", "B", "B", "B", "N", "N", "N", "N", "N", "N", "N", "N", "B", "B", "B", "B", "B", "B", "B", "B", "N", "N", "N", "N", "N", "N", "N", "N", "B", "B", "B", "B", "B", "B", "B", "B", "N", "N", "N", "N", "N", "N", "N", "N", "B", "B", "B", "B", "B", "B", "B", "B", "N", "N", "N", "N", "N", "N", "N", "N", "B", "B", "B", "B", "B", "B", "B", "B", "N", "N", "N", "N", "B", "N", "Hf", "Hf", "Hf", "Hf", "Hf", "Rh", "Rh", "Rh", "Rh", "Rh", "Hf", "Hf", "Hf", "Hf", "Hf", "Rh", "Rh", "Rh", "Rh", "Rh", "Hf", "Hf", "Hf", "Hf", "Hf", "Rh", "Rh", "Rh", "Rh", "Rh", "Hf", "Hf", "Hf", "Hf", "Hf"], "cartesian_positions_angstrom": [[-0.018, 5.006, -11.426], [-3.006, 6.072, -11.418], [0.831, 7.974, -11.415], [2.994, 3.941, -11.385], [-0.739, 2.041, -11.131], [2.087, 6.044, -9.782], [0.022, 10.031, -9.75], [-2.112, 4.096, -9.743], [-1.072, 7.015, -9.44], [1.147, 2.975, -9.332], [-0.953, 1.857, -8.491], [-2.356, 2.497, -8.436], [1.293, 5.006, -8.151], [-1.286, 5.211, -8.146], [-3.813, 5.081, -8.139], [3.879, 5.407, -8.092], [0.0, 5.096, -7.304], [-2.564, 5.154, -7.275], [2.553, 5.126, -7.251], [-5.066, 5.119, -7.206], [2.298, 2.544, -7.208], [-0.201, 7.67, -7.202], [0.267, 2.497, -7.169], [-2.548, 2.558, -7.033], [-0.022, 8.929, -6.345], [0.003, 6.398, -6.341], [2.555, 3.845, -6.342], [-0.006, 3.823, -6.329], [-2.568, 3.84, -6.306], [-2.571, 6.388, -6.302], [2.534, 6.394, -6.28], [0.058, 1.257, -6.259], [-1.285, 6.396, -5.416], [1.276, 3.848, -5.414], [3.808, 3.82, -5.417], [-1.26, 3.83, -5.401], [1.259, 8.943, -5.391], [-1.249, 1.274, -5.378], [1.251, 6.398, -5.387], [-3.816, 6.38, -5.366], [-1.278, 5.11, -4.525], [-1.282, 7.665, -4.52], [3.838, 5.101, -4.517], [1.267, 5.112, -4.516], [1.283, 2.566, -4.51], [-1.273, 2.555, -4.509], [1.27, 7.671, -4.513], [-3.832, 5.103, -4.498], [5.111, 5.108, -3.598], [0.005, 2.558, -3.598], [-2.557, 2.557, -3.604], [-2.552, 5.106, -3.603], [2.555, 2.559, -3.604], [2.554, 5.108, -3.61], [-0.004, 5.111, -3.608], [-0.005, 7.667, -3.608], [0.0, 1.278, -2.71], [0.0, 3.832, -2.71], [-2.555, 3.832, -2.71], [-2.555, 6.387, -2.71], [2.555, 3.832, -2.71], [2.555, 6.387, -2.71], [0.0, 6.387, -2.71], [0.0, 8.942, -2.71], [-3.832, 3.832, -1.807], [1.278, 1.278, -1.807], [3.832, 6.387, -1.807], [-1.278, 3.832, -1.807], [-1.278, 6.387, -1.807], [3.832, 3.832, -1.807], [1.278, 3.832, -1.807], [1.278, 6.387, -1.807], [-3.832, 5.11, -0.903], [1.278, 2.555, -0.903], [-1.278, 2.555, -0.903], [-1.278, 5.11, -0.903], [-1.278, 7.665, -0.903], [3.832, 5.11, -0.903], [1.278, 5.11, -0.903], [1.278, 7.665, -0.903], [-2.555, 2.555, 0.0], [-2.555, 5.11, 0.0], [5.11, 5.11, 0.0], [0.0, 2.555, 0.0], [0.0, 5.11, 0.0], [0.0, 7.665, 0.0], [2.555, 2.555, 0.0], [2.555, 5.11, 0.0], [-2.555, 3.832, 0.903], [-2.555, 6.387, 0.903], [0.0, 1.278, 0.903], [0.0, 3.832, 0.903], [0.0, 6.387, 0.903], [0.0, 8.942, 0.903], [2.555, 3.832, 0.903], [2.555, 6.387, 0.903], [3.832, 6.387, 1.807], [-1.278, 3.832, 1.807], [-3.832, 3.832, 1.807], [1.278, 1.278, 1.807], [1.278, 3.832, 1.807], [1.278, 6.387, 1.807], [-1.278, 6.387, 1.807], [3.832, 3.832, 1.807], [-1.278, 2.555, 2.71], [-1.278, 5.11, 2.71], [-3.832, 5.11, 2.71], [1.278, 2.555, 2.71], [1.278, 5.11, 2.71], [1.278, 7.665, 2.71], [-1.278, 7.665, 2.71], [3.832, 5.11, 2.71], [5.106, 5.104, 3.602], [-0.006, 2.551, 3.603], [2.557, 7.672, 3.602], [-2.551, 5.107, 3.602], [2.556, 2.551, 3.608], [2.56, 5.111, 3.604], [-0.002, 5.117, 3.604], [0.004, 7.668, 3.61], [-2.55, 6.373, 4.516], [2.561, 6.397, 4.515], [-0.01, 3.841, 4.513], [-0.02, 1.259, 4.507], [2.561, 3.836, 4.516], [0.008, 6.394, 4.518], [-2.557, 3.834, 4.519], [0.008, 8.946, 4.536], [-3.852, 6.367, 5.364], [1.274, 3.818, 5.369], [1.289, 6.397, 5.399], [-1.29, 3.85, 5.411], [-1.259, 6.392, 5.402], [3.826, 6.379, 5.416], [-1.274, 8.926, 5.411], [-3.815, 3.839, 5.432], [1.256, 2.52, 6.23], [-1.253, 2.567, 6.32], [1.282, 5.13, 6.304], [-1.274, 7.665, 6.313], [-3.827, 5.12, 6.333], [1.296, 7.662, 6.359], [-1.283, 5.112, 6.354], [3.814, 5.111, 6.375], [-2.512, 2.543, 7.134], [2.517, 4.87, 7.123], [-2.598, 7.46, 7.128], [-2.569, 5.467, 7.173], [0.062, 2.53, 7.215], [0.0, 5.134, 7.245], [-0.032, 7.672, 7.32], [-5.068, 5.124, 7.321], [0.326, 3.825, 8.113], [-0.084, 6.387, 8.138], [0.117, 1.299, 8.153], [-0.003, 8.964, 8.181], [1.933, 3.724, 8.293], [-2.381, 2.525, 8.518], [-2.561, 6.513, 9.382], [3.662, 4.435, 9.685], [-0.641, 2.423, 9.713], [1.498, 8.69, 9.687], [0.588, 5.372, 9.762], [-1.53, 4.649, 11.356], [-0.52, 7.609, 11.425], [-4.6, 5.471, 11.489], [1.461, 3.287, 11.515], [2.545, 6.304, 11.541], [-0.548, 2.397, 13.015], [3.581, 4.4, 13.057], [-2.562, 6.495, 12.999], [1.559, 8.512, 12.976], [0.496, 5.445, 13.045], [1.521, 3.429, 14.74], [-4.61, 5.472, 14.69], [-0.468, 7.471, 14.704], [-1.559, 4.431, 14.639], [2.538, 6.476, 14.724], [-0.525, 2.396, 16.315], [3.572, 4.432, 16.332], [-2.556, 6.479, 16.318], [1.527, 8.538, 16.308], [0.507, 5.452, 16.348], [1.505, 3.356, 17.956], [-4.602, 5.478, 17.956], [-0.51, 7.497, 17.945], [-1.557, 4.451, 17.943], [2.56, 6.514, 17.947], [-0.526, 2.429, 19.623], [3.555, 4.426, 19.587], [-2.565, 6.436, 19.652], [1.549, 8.548, 19.616], [0.509, 5.48, 19.648]]}, "structure_relaxed_in_r2scan": {"lattice_angstrom": [[5.11, 5.11, 0.0], [-5.11, 5.11, 0.0], [-0.323, 2.557, 32.53]], "species": ["Rh", "Rh", "Rh", "Rh", "Rh", "Hf", "Hf", "Hf", "Hf", "Hf", "B", "N", "N", "N", "N", "N", "B", "B", "B", "B", "B", "B", "B", "B", "N", "N", "N", "N", "N", "N", "N", "N", "B", "B", "B", "B", "B", "B", "B", "B", "N", "N", "N", "N", "N", "N", "N", "N", "B", "B", "B", "B", "B", "B", "B", "B", "N", "N", "N", "N", "N", "N", "N", "N", "B", "B", "B", "B", "B", "B", "B", "B", "N", "N", "N", "N", "N", "N", "N", "N", "B", "B", "B", "B", "B", "B", "B", "B", "N", "N", "N", "N", "N", "N", "N", "N", "B", "B", "B", "B", "B", "B", "B", "B", "N", "N", "N", "N", "N", "N", "N", "N", "B", "B", "B", "B", "B", "B", "B", "B", "N", "N", "N", "N", "N", "N", "N", "N", "B", "B", "B", "B", "B", "B", "B", "B", "N", "N", "N", "N", "N", "N", "N", "N", "B", "B", "B", "B", "B", "B", "B", "B", "N", "N", "N", "N", "B", "N", "Hf", "Hf", "Hf", "Hf", "Hf", "Rh", "Rh", "Rh", "Rh", "Rh", "Hf", "Hf", "Hf", "Hf", "Hf", "Rh", "Rh", "Rh", "Rh", "Rh", "Hf", "Hf", "Hf", "Hf", "Hf", "Rh", "Rh", "Rh", "Rh", "Rh", "Hf", "Hf", "Hf", "Hf", "Hf"], "cartesian_positions_angstrom": [[-0.009, 5.006, -11.498], [-2.996, 5.978, -11.443], [0.831, 7.964, -11.487], [2.99, 3.89, -11.443], [-0.644, 2.094, -10.972], [2.095, 6.052, -9.849], [-0.004, 9.981, -9.728], [-2.08, 4.06, -9.733], [-1.016, 6.942, -9.432], [1.207, 2.979, -9.298], [-1.003, 1.855, -8.526], [-2.434, 2.468, -8.457], [1.303, 5.041, -8.178], [-1.286, 5.175, -8.149], [-3.817, 5.104, -8.149], [3.877, 5.403, -8.088], [0.01, 5.096, -7.324], [-2.562, 5.152, -7.288], [2.551, 5.134, -7.262], [-5.061, 5.125, -7.219], [2.374, 2.543, -7.22], [-0.202, 7.684, -7.215], [0.212, 2.5, -7.176], [-2.537, 2.552, -7.06], [-0.016, 8.93, -6.349], [0.001, 6.408, -6.362], [2.562, 3.842, -6.345], [0.001, 3.821, -6.347], [-2.559, 3.833, -6.319], [-2.569, 6.396, -6.316], [2.545, 6.396, -6.284], [0.05, 1.266, -6.27], [-1.293, 6.391, -5.439], [1.279, 3.849, -5.437], [3.812, 3.829, -5.429], [-1.259, 3.83, -5.428], [1.269, 8.937, -5.413], [-1.252, 1.278, -5.393], [1.259, 6.398, -5.412], [-3.811, 6.379, -5.389], [-1.278, 5.111, -4.528], [-1.283, 7.666, -4.518], [3.835, 5.104, -4.515], [1.27, 5.115, -4.518], [1.288, 2.566, -4.507], [-1.266, 2.56, -4.504], [1.267, 7.669, -4.513], [-3.827, 5.1, -4.502], [5.113, 5.106, -3.609], [0.013, 2.559, -3.608], [-2.555, 2.556, -3.613], [-2.552, 5.104, -3.61], [2.554, 2.558, -3.61], [2.554, 5.111, -3.614], [-0.004, 5.111, -3.618], [-0.006, 7.666, -3.614], [0.0, 1.278, -2.71], [0.0, 3.832, -2.71], [-2.555, 3.832, -2.71], [-2.555, 6.387, -2.71], [2.555, 3.832, -2.71], [2.555, 6.387, -2.71], [0.0, 6.387, -2.71], [0.0, 8.942, -2.71], [-3.832, 3.832, -1.807], [1.278, 1.278, -1.807], [3.832, 6.387, -1.807], [-1.278, 3.832, -1.807], [-1.278, 6.387, -1.807], [3.832, 3.832, -1.807], [1.278, 3.832, -1.807], [1.278, 6.387, -1.807], [-3.832, 5.11, -0.903], [1.278, 2.555, -0.903], [-1.278, 2.555, -0.903], [-1.278, 5.11, -0.903], [-1.278, 7.665, -0.903], [3.832, 5.11, -0.903], [1.278, 5.11, -0.903], [1.278, 7.665, -0.903], [-2.555, 2.555, 0.0], [-2.555, 5.11, 0.0], [5.11, 5.11, 0.0], [0.0, 2.555, 0.0], [0.0, 5.11, 0.0], [0.0, 7.665, 0.0], [2.555, 2.555, 0.0], [2.555, 5.11, 0.0], [-2.555, 3.832, 0.903], [-2.555, 6.387, 0.903], [0.0, 1.278, 0.903], [0.0, 3.832, 0.903], [0.0, 6.387, 0.903], [0.0, 8.942, 0.903], [2.555, 3.832, 0.903], [2.555, 6.387, 0.903], [3.832, 6.387, 1.807], [-1.278, 3.832, 1.807], [-3.832, 3.832, 1.807], [1.278, 1.278, 1.807], [1.278, 3.832, 1.807], [1.278, 6.387, 1.807], [-1.278, 6.387, 1.807], [3.832, 3.832, 1.807], [-1.278, 2.555, 2.71], [-1.278, 5.11, 2.71], [-3.832, 5.11, 2.71], [1.278, 2.555, 2.71], [1.278, 5.11, 2.71], [1.278, 7.665, 2.71], [-1.278, 7.665, 2.71], [3.832, 5.11, 2.71], [5.108, 5.101, 3.61], [-0.009, 2.552, 3.607], [2.556, 7.67, 3.613], [-2.552, 5.108, 3.61], [2.559, 2.549, 3.609], [2.558, 5.114, 3.61], [-0.002, 5.117, 3.609], [0.002, 7.673, 3.618], [-2.546, 6.376, 4.506], [2.56, 6.397, 4.515], [-0.014, 3.84, 4.502], [-0.014, 1.26, 4.502], [2.554, 3.836, 4.504], [0.006, 6.396, 4.518], [-2.554, 3.833, 4.52], [0.008, 8.947, 4.536], [-3.845, 6.372, 5.38], [1.258, 3.821, 5.376], [1.288, 6.402, 5.415], [-1.288, 3.845, 5.426], [-1.264, 6.393, 5.427], [3.828, 6.383, 5.425], [-1.272, 8.936, 5.423], [-3.814, 3.842, 5.45], [1.265, 2.53, 6.229], [-1.259, 2.567, 6.329], [1.271, 5.138, 6.295], [-1.276, 7.678, 6.315], [-3.819, 5.122, 6.331], [1.303, 7.66, 6.366], [-1.297, 5.099, 6.356], [3.813, 5.121, 6.372], [-2.511, 2.537, 7.162], [2.511, 4.835, 7.092], [-2.592, 7.592, 7.119], [-2.581, 5.39, 7.219], [0.07, 2.527, 7.216], [-0.011, 5.131, 7.248], [-0.028, 7.661, 7.333], [-5.059, 5.124, 7.318], [0.338, 3.827, 8.121], [-0.115, 6.377, 8.142], [0.125, 1.295, 8.137], [0.011, 8.964, 8.172], [1.954, 3.758, 8.3], [-2.402, 2.421, 8.54], [-2.479, 6.535, 9.322], [3.737, 4.36, 9.73], [-0.573, 2.392, 9.705], [1.597, 8.767, 9.63], [0.649, 5.391, 9.747], [-1.47, 4.677, 11.382], [-0.363, 7.61, 11.46], [-4.555, 5.466, 11.492], [1.482, 3.273, 11.532], [2.663, 6.263, 11.575], [-0.459, 2.389, 13.004], [3.676, 4.387, 13.036], [-2.483, 6.497, 12.951], [1.673, 8.49, 12.926], [0.587, 5.42, 13.023], [1.647, 3.374, 14.759], [-4.502, 5.45, 14.692], [-0.366, 7.478, 14.68], [-1.481, 4.483, 14.552], [2.659, 6.439, 14.764], [-0.422, 2.385, 16.281], [3.682, 4.41, 16.299], [-2.448, 6.468, 16.312], [1.638, 8.509, 16.244], [0.606, 5.416, 16.309], [1.6, 3.377, 17.903], [-4.527, 5.484, 17.891], [-0.325, 7.468, 17.855], [-1.542, 4.41, 17.811], [2.702, 6.423, 17.891], [-0.421, 2.457, 19.598], [3.697, 4.393, 19.55], [-2.422, 6.382, 19.628], [1.684, 8.525, 19.523], [0.628, 5.458, 19.617]]}}], "notes_on_the_results": {"notes": ["the search could add or remove atoms at the chemical potentials given, as if from a reservoir, and the interface energy includes what that gained; had the two crystals been their only source, with pure elements left over, the same cells would give 3.40 J/m², or less if those elements reacted in turn"]}, "run_times": ["structure search with the learned potential PET-MAD (193 atoms): 724 s on 16 vCPUs (Intel Xeon).", "r²SCAN relaxation in our DFT code (193 atoms): 660 s on 16 vCPUs (AMD EPYC).", "r²SCAN single point in our DFT code (193 atoms): 878 s on 16 vCPUs (AMD EPYC)."]}